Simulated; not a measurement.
{"formula": "Ta3In", "space_group": "P4/mmm", "property": "electric field gradients and quadrupole couplings", "method": {"name": "r²SCAN", "program": "dft", "known_error": "In our tests on 74 crystals, 83 quadrupole couplings of various elements lay typically 10% from the measured ones, and within 25% four times in five, though small ones can be far off."}, "notes": ["The gradients are for atoms at rest. Vzz is the tensor's principal value of largest size. A coupling is the size of eQVzz/h, for the isotope's tabulated quadrupole moment Q (Stone, IAEA, INDC(NDS)-0833, 2021). A site's number counts its element's sites in the structure's order.", "Spin–orbit coupling is left out, which can move the gradients at and beside Ta and In. In our tests it moved some heavy elements' by next to nothing, and Bi's in Bi₂Se₃ by over half."], "caution": "Some of these results are doubtful; see the notes after them.", "values": {"sites": {"Ta1": {"Vzz_1e21_V_per_m2": 24.1, "asymmetry": 0.0, "isotope": "181Ta", "quadrupole_coupling_size_MHz": 1848, "highest_NQR_line_MHz": 396}, "Ta2": {"Vzz_1e21_V_per_m2": -8.68, "asymmetry": 0.0, "isotope": "181Ta", "quadrupole_coupling_size_MHz": 665, "highest_NQR_line_MHz": 143}, "In": {"Vzz_1e21_V_per_m2": -3.83, "asymmetry": 0.0, "Vzz_axis": "along c (towards a neighbouring Ta)", "isotope": "115In", "quadrupole_coupling_size_MHz": 71.6, "highest_NQR_line_MHz": 11.9}}}, "structure": {"cell": {"a": 3.431, "c": 6.355}, "sites": [["Ta", "1a", 0, 0, 0], ["Ta", "2h", 0.5, 0.5, 0.2307], ["In", "1b", 0, 0, 0.5]], "relaxed_in": "r²SCAN", "starting_structure": "a calculated one from the Alexandria database"}, "ground_state": {"method": "r²SCAN", "program": "dft", "energy_above_hull_meV_per_atom": 6, "magnetic_order": "none"}, "notes_on_the_results": {"notes": ["By Löwdin's projections, In's p orbital along the axis of Vzz holds 0.92 electrons, and the two across it 0.85 each on average. These counts move charge from anions to cations, so they compare only between sites with like neighbours, and to about 0.03 electron. In our tests an imbalance of under 0.2 electron followed the gradient poorly.", "At Ta1 and Ta2, a coarser mesh of k-points may change the gradient by up to a quarter, or by 0.04 × 10²¹ V/m² where it is small.", "The remaining notes are on the crystal's structure and ground state.", "Learned potentials relaxed some other structures of this formula and put them higher, and DFT didn't calculate them, so one may still be lower."]}, "run_times": {"this_property": ["r²SCAN single point with electric field gradients (4 atoms, 13,750 k-points): 10 s on 16 vCPUs (AMD EPYC).", "r²SCAN single point with electric field gradients (4 atoms, 5,202 k-points): 11 s on 4 vCPUs (AMD EPYC).", "r²SCAN single point (4 atoms, 2,744 k-points): 10 s on 4 vCPUs (AMD EPYC).", "Together these used 4.1 vCPU-minutes."]}}